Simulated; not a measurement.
{"reaction": "Ti(OMe)4 → Ti(OMe)3 + OMe", "what": "Loss of OMe from tetramethoxotitanium as a radical, in the gas", "ligands": {"OMe": "methoxo"}, "about": "Each species is calculated as one uncharged molecule in vacuum, in its lowest form found, whatever its form in a real solid, liquid or vapour. Molecules are chosen to fill series, and some have never been made.", "series": ["Loss of OMe from M(OMe)4 as a radical, in the gas", "Loss of X from Ti(OMe)3X as a radical, in the gas", "Loss of X from TiX4 as a radical, in the gas", "Loss of OMe from Ti(OMe)3Z as a radical, in the gas", "Loss of OMe from Ti(OMe)Z3 as a radical, in the gas", "Loss of OMe from Ti(OMe)ₙ(NMe2)₄₋ₙ as a radical, in the gas", "Loss of OMe from Ti(OMe)ₙCl₄₋ₙ as a radical, in the gas", "Loss of OMe from Ti(OMe)ₙCp₄₋ₙ as a radical, in the gas"], "method": {"program": "The DFT code, in Gaussian basis sets, with all electrons and scalar relativity (X2C).", "structures": "Shapes, conformers and spins were searched with the learned potential OrbMol-v2. The lowest few of each spin were then relaxed in PBE0-D3(BJ), which also gave the harmonic vibrations. That used x2c-TZVPPall on C and H, and the energies' basis on other atoms.", "energies": "Single points on those structures, each with a search for lower electronic states, in x2c-TZVPPall (quadruple zeta from K on) with added diffuse functions, and with no counterpoise correction. Open shells are unrestricted, and so is a singlet where that lowers it. Each species has the spin that is lowest in ωB97M-V, which is the main method. ωB97M(2) is a double hybrid. Its second-order term can fail badly for a partly filled d shell, above all in the first row.", "CCSD(T)": "On restricted Hartree–Fock orbitals, in x2c-TZVPPall, plus MP2's change on going to x2c-QZVPPall with added diffuse functions. Hf to Hg instead have cc-pwCVTZ-PP and cc-pwCVQZ-PP, with core potentials. The valence is correlated, with any shells just under it, and the rest is frozen. It isn't extrapolated to a complete basis.", "thermal_terms": "An ideal gas at 1 bar, of rigid rotors with PBE0-D3(BJ)'s unscaled harmonic vibrations. The entropy of modes under about 100 cm⁻¹ is damped by Grimme's formula. Only one conformer counts, so entropies and free energies of floppy molecules are rough. All the methods share these terms, and the spin–orbit shift.", "charges_and_bond_orders": "Intrinsic charges and spin populations come from the DFT code's own form of intrinsic atomic orbitals, and bond orders are Wiberg–Mayer indices in similar orbitals.", "spin_orbit_coupling": "Only degenerate radicals' first-order lowering is counted, from their PBE0 orbitals, or for a free atom from the DFT code's built-in PBE atom."}, "check_against_measurements": "This reaction counts as unchecked, as the check had too few cases like it. On 30 measured transition metals' bond enthalpies (nearly all to F, Cl or methyl, and none of them to Zr or Hf), ωB97M-V is off by a mean of 18 kJ/mol (4.8%), and passes the marks that were set beforehand.", "check_of_the_search": "Of 139 random reactions that were searched again, with 2.5 times the effort and other random starts, 0 of 263 species and 2 of 32 saddles came out over 4 kJ/mol lower. The largest fall in a barrier was 41 kJ/mol (13%). The reaction enthalpies moved by a mean of 0.1 kJ/mol (0.04%). That leaves out 1 whose repeat hadn't ended.", "doubts": ["Some of these results are doubtful; see the notes after them."], "products_less_reactants": {"enthalpy_at_298_K_kJ_per_mol": {"ωB97M-V": 370.1, "PBE0-D3(BJ)": 369.9, "r²SCAN-D4": 392.0, "ωB97M(2)": 390.0, "CCSD(T)": 396.4}, "agreement": "The 5 values agree on its sign. They span 27 kJ/mol, or 7% of ωB97M-V's.", "its_parts_kJ_per_mol": {"ωB97M-V electronic energy": 384.2, "spin–orbit shift": -0.8, "PBE0-D3(BJ) zero-point energy": -15.3, "heating to 298 K": 1.9}, "PBE0-D3(BJ)_entropy_at_298_K_J_per_mol_K": 180, "ωB97M-V_Gibbs_energy_at_1_bar_kJ_per_mol": {"298 K": 316, "500 K": 277, "700 K": 238}, "D3(BJ)_dispersion's_part_of_PBE0's_value_kJ_per_mol": 10.6}, "the_broken_bond_in_PBE0-D3(BJ)": {"ligand": "OMe", "distances_Å": {"Ti–O": 1.792}, "bond_order": 0.96, "relaxed_force_constant_N_per_m": 346, "ligand's_intrinsic_charge_e": -0.38, "ligand's_Bader_charge_e": -0.58, "electronic_energy_to_part_the_unrelaxed_fragments_kJ_per_mol": 445, "their_relaxation_afterwards_kJ_per_mol": {"the rest": -56, "the ligand": -4}}, "ceilings_on_the_rate": {"method": "A rough ceiling, as no path was searched: the equilibrium constant, times the rate at which the two products would rejoin if every collision of hard spheres 5 Å across did so, and at most kT/h. A barrier to rejoining, a change of spin or the need to line up makes the real rate lower, perhaps by powers of ten. It's the forward rate alone, in the high-pressure limit, so a small molecule at a reactor's pressure can be far slower, and a surface far faster. The rates aren't checked against measurements, and an error of 10 kJ/mol changes one 8-fold at 300 °C. The methods share their entropies, whose error can be tenfold too, and isn't in the spread.", "200 °C": {"log10_of_the_rate_per_s": {"ωB97M-V": -21.3, "PBE0-D3(BJ)": -21.3, "r²SCAN-D4": -23.7, "ωB97M(2)": -23.5, "CCSD(T)": -24.2}, "spread_across_methods_in_powers_of_ten": 2.9, "in_ωB97M-V": {"set_by": "the products' parting", "ΔH_kJ_per_mol": 369, "log10_of_the_prefactor_of_exp(−ΔH/RT)_per_s": 19.4}}, "300 °C": {"log10_of_the_rate_per_s": {"ωB97M-V": -14.1, "PBE0-D3(BJ)": -14.1, "r²SCAN-D4": -16.1, "ωB97M(2)": -15.9, "CCSD(T)": -16.5}, "spread_across_methods_in_powers_of_ten": 2.4, "in_ωB97M-V": {"set_by": "the products' parting", "ΔH_kJ_per_mol": 368, "log10_of_the_prefactor_of_exp(−ΔH/RT)_per_s": 19.4}}, "400 °C": {"log10_of_the_rate_per_s": {"ωB97M-V": -9.1, "PBE0-D3(BJ)": -9.1, "r²SCAN-D4": -10.8, "ωB97M(2)": -10.6, "CCSD(T)": -11.1}, "spread_across_methods_in_powers_of_ten": 2.1, "in_ωB97M-V": {"set_by": "the products' parting", "ΔH_kJ_per_mol": 367, "log10_of_the_prefactor_of_exp(−ΔH/RT)_per_s": 19.4}}}, "species": [{"species": "Ti(OMe)4", "name": "tetramethoxotitanium", "formula": "C4H12O4Ti", "spin": "singlet", "starts_relaxed": {"by the learned potential": 32, "by DFT, until clearly higher": 2}, "in_PBE0-D3(BJ)": {"bonds_to_the_centre": [{"ligand": "OMe", "count": 4, "distances_Å": {"Ti–O": 1.792}, "bond_order": 0.96, "relaxed_force_constant_N_per_m": 346, "ligand's_intrinsic_charge_e": -0.38}], "angles_degrees": {"O–Ti–O": [109, 110]}, "centre's_charge_e": {"intrinsic": 1.51, "Bader": 2.32}, "dipole_moment_D": 0.08, "highest_filled_level_eV": -7.65, "orbital_gap_eV": 7.07, "zero_point_energy_kJ_per_mol": 436.7, "entropy_at_298_K_J_per_mol_K": 522, "strongest_harmonic_infrared_bands_[cm⁻¹,km/mol]": [[644, 595], [1167, 660], [1192, 1171], [3005, 403], [3076, 275]], "atoms_Å": "Ti 0.000 0.000 0.000; C -1.435 -0.094 2.677; O -1.194 -0.239 1.314; H -0.596 0.398 3.181; H -2.335 0.509 2.838; H -1.592 -1.073 3.140; C 0.354 -2.254 -2.008; O 0.362 -1.560 -0.803; H 1.362 -2.606 -2.247; H 0.006 -1.621 -2.831; H -0.305 -3.126 -1.939; C -1.805 1.880 -1.556; O -0.682 1.138 -1.204; H -2.161 1.580 -2.547; H -1.558 2.946 -1.591; H -2.620 1.736 -0.839; C 2.861 0.397 0.924; O 1.514 0.661 0.696; H 3.149 -0.582 0.526; H 3.071 0.407 1.998; H 3.481 1.162 0.447"}}, {"species": "Ti(OMe)3", "name": "trimethoxotitanium", "formula": "C3H9O3Ti", "spin": "doublet", "⟨S²⟩_in_ωB97M-V": 0.752, "starts_relaxed": {"by the learned potential": 32, "by DFT, until clearly higher": 1}, "in_PBE0-D3(BJ)": {"bonds_to_the_centre": [{"ligand": "OMe", "count": 3, "distances_Å": {"Ti–O": 1.791}, "bond_order": 0.95, "relaxed_force_constant_N_per_m": 405, "ligand's_intrinsic_charge_e": -0.42}], "angles_degrees": {"O–Ti–O": [120]}, "centre's_charge_e": {"intrinsic": 1.25, "Bader": 1.92}, "centre's_intrinsic_spin_population": 1.07, "dipole_moment_D": 0.03, "highest_filled_level_eV": -5.28, "orbital_gap_eV": 4.35, "zero_point_energy_kJ_per_mol": 325.9, "entropy_at_298_K_J_per_mol_K": 468, "strongest_harmonic_infrared_bands_[cm⁻¹,km/mol]": [[206, 29], [620, 308], [1226, 1595], [3004, 346], [3072, 224]], "atoms_Å": "Ti 0.000 0.000 0.000; C -2.949 -1.004 0.613; O -1.660 -0.564 0.366; H -2.949 -1.786 1.380; H -3.402 -1.415 -0.295; H -3.578 -0.181 0.968; C 1.342 -0.716 -2.787; O 0.753 -0.405 -1.573; H 0.824 -1.552 -3.268; H 2.392 -0.996 -2.649; H 1.306 0.144 -3.464; C 1.593 1.722 2.140; O 0.903 0.973 1.202; H 1.479 2.792 1.937; H 2.661 1.483 2.119; H 1.217 1.525 3.150"}}, {"species": "OMe", "name": "methoxyl radical", "formula": "CH3O", "smiles": "C[O]", "spin": "doublet", "⟨S²⟩_in_ωB97M-V": 0.754}], "notes_on_the_results": {"doubts": ["ωB97M-V's reaction energy is 26 kJ/mol below CCSD(T)'s 411 (both electronic), so the main value is unsure."]}, "run_times": ["search over shapes, conformers and spins, with the learned potential OrbMol-v2, 3 runs (5 to 21 atoms): 16 to 110 s each on 4 vCPUs (AMD EPYC).", "PBE0-D3(BJ) relaxations and vibrations, in the DFT code, 2 runs (16 to 21 atoms): 177 to 201 s each on 8 vCPUs (AMD EPYC).", "single points in four functionals, with PBE0's charges and bond orders, in the DFT code, 2 runs (16 to 21 atoms): 91 to 165 s each on 8 vCPUs (AMD EPYC).", "PBE0-D3(BJ) relaxations and vibrations, in the DFT code (5 atoms): 26 s on 4 vCPUs (AMD EPYC).", "single points in four functionals, with PBE0's charges and bond orders, in the DFT code (5 atoms): 17 s on 4 vCPUs (AMD EPYC).", "CCSD(T) in a triple-zeta basis, and MP2 in a quadruple-zeta one, in the DFT code, 2 runs (16 to 21 atoms): 356 to 926 s each on 32 vCPUs (AMD EPYC).", "CCSD(T) in a triple-zeta basis, and MP2 in a quadruple-zeta one, in the DFT code, in which at least one calculation stopped for want of memory (16 atoms): 215 s on 16 vCPUs (AMD EPYC).", "CCSD(T) in a triple-zeta basis, and MP2 in a quadruple-zeta one, in the DFT code (5 atoms): 16 s on 4 vCPUs (AMD EPYC).", "PBE0-D3(BJ) single points of the two unrelaxed fragments, in the DFT code (16 atoms): 16 s on 8 vCPUs (AMD EPYC)."]}